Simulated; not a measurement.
{"formula": "CeO2", "space_group": "Fm-3m", "property": "the elastic constants, and the bulk, shear and Young's moduli, in HSE06+D3", "method": {"name": "small strains in HSE06, starting from the crystal as relaxed in HSE06+D3", "program": "dft", "run_in": "HSE06+D3", "as_run": ["The DFT code strained the relaxed crystal in HSE06+D3. Its stresses are corrected for a coarse k-mesh by runs of r²SCAN+rVV10."], "in_general": "The crystal is relaxed in HSE06, with D3 dispersion if its ground state is in HSE06+D3 or has layers, chains or molecules, and strained slightly along each independent direction, in its magnetic order. Each cell's atoms are relaxed on a coarse k-mesh, and r²SCAN's change of stress on a fine one corrects for that, except in magnetic, correlated or nearly gapless insulators. The moduli are Hill's means at 0 K. The DFT code relaxes the crystal and each strained cell's atoms, and gives the stresses. Our own scripts combine them and fit the constants."}, "notes": ["The DFT code strained the relaxed crystal in HSE06+D3. Its stresses are corrected for a coarse k-mesh by runs of r²SCAN+rVV10."], "values": {"bulk_modulus_in_HSE06+D3_in_GPa": 219, "shear_modulus_in_HSE06+D3_in_GPa": 90, "Young's_modulus_in_HSE06+D3_in_GPa": 237}, "structure": {"cell": {"a": 5.356}, "sites": [["Ce", "4a", 0, 0, 0], ["O", "8c", 0.25, 0.25, 0.25]], "relaxed_in": "HSE06+D3", "starting_structure": "a measured one from the Crystallography Open Database"}, "notes_on_the_results": {"notes": ["Elastic constants in GPa (atoms relaxed under strains of about 1%): C₁₁ = 417, C₁₂ = 120, C₄₄ = 63.5.", "A polycrystal, by Hill's mean: bulk modulus 219 GPa, shear modulus 89.9 GPa, Young's modulus 237 GPa, Poisson's ratio 0.32.", "Held at the hybrid's lattice and not its own, and with its atoms relaxed, r²SCAN+rVV10 gives a bulk modulus of 231 GPa and a shear modulus of 91.2 GPa."]}, "run_times": {"this_calculation": ["r²SCAN+rVV10 relaxation in a fixed cell for the elastic constants, 3 runs (3 atoms, 8×8×8 k-mesh): from 4 s (1 step) to 14 s (3 steps) on 4 vCPUs (Intel Xeon), summing to 31 s.", "HSE06+D3 relaxation in a fixed cell for the elastic constants, 2 runs (3 atoms, 5×5×5 k-mesh, 4 steps): 32 to 79 s each on 16 vCPUs (Intel Xeon).", "r²SCAN+rVV10 single point for the elastic constants, 4 runs (3 atoms): from 3 s (5×5×5 k-mesh) to 5 s (8×8×8 k-mesh) on 4 vCPUs (Intel Xeon), summing to 16 s.", "Together these used 33 vCPU-minutes."]}}